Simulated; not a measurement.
{"formula": "Pt2CuAu6", "space_group": "C2/m", "property": "orbital make-up of the electronic states", "method": {"name": "r²SCAN, with Löwdin's projections of the states", "program": "our DFT code", "known_error": "In our tests on 61 crystals, our DFT code and VASP agreed within 0.05 eV on a centre and 1 point on a share nine times in ten, but another choice of orbitals often changes a share by 10 to 60% of itself, and typically moves a centre by 0.1 eV, or by 0.3 for an early metal's d and 0.7 for a metal's p."}, "notes": ["Our DFT code projects the states on free atoms' orbitals, made orthogonal by Löwdin's method, and our own script averages over energy, so counts and shares are approximate.", "A shell's centre is the mean energy of the middle 80% of its filled states, over all its element's atoms, and its marks are the means around their 10% and 90% points. Its count includes its share of the bonds, so a formally empty shell has one too.", "Energies are from the Fermi level, and states are counted down to −12 eV. A shell may have gaps between its marks, so its centre is a mean and needn't be a level. Weight in a distant band can pull a mark far out, and the centre too.", "Densities of states are of both spins, and are converged to about 5%, except beside narrow peaks and in dips. Those at the Fermi level are averaged over about 0.1 eV, so beside a steep edge they take in its tail.", "These states are calculated without spin–orbit coupling, which would split Au 5d and Pt 5d."], "caution": "Some of these results are doubtful; see the notes after them.", "values": {"filled_shells": {"Pt 5d": {"electrons_per_atom": 9.2, "centre_eV": -2.62, "lower_mark_eV": -5.6, "upper_mark_eV": -0.7}, "Cu 3d": {"electrons_per_atom": 9.8, "centre_eV": -2.26, "lower_mark_eV": -3.9, "upper_mark_eV": -1.5}, "Au 5d": {"electrons_per_atom": 9.7, "centre_eV": -4.42, "lower_mark_eV": -6.4, "upper_mark_eV": -2.0}}, "states_at_the_fermi_level_per_eV_per_atom": 0.35, "mean_states_per_eV_per_atom_in_ranges_from_the_fermi_level": {"−1.5 to 0 eV": 0.81, "−0.3 to 0 eV": 0.43, "0 to 0.3 eV": 0.34, "0 to 1.5 eV": 0.29}, "shares_at_the_fermi_level_percent": {"Pt 5d": 38, "Au 5d": 19, "Cu 3d": 3, "the rest": 40}, "states_at_the_fermi_level_per_eV_per_atom_of_its_element": {"Pt 5d": 0.6, "Cu 3d": 0.091, "Au 5d": 0.099}}, "structure": {"cell": {"a": 8.924, "b": 4.046, "c": 8.553, "beta": 107.45}, "sites": [["Pt", "4i", 0.3348, 0, 0.4466], ["Cu", "2a", 0, 0, 0], ["Au", "4i", 0.002, 0, 0.3312], ["Au", "4i", 0.3339, 0, 0.78], ["Au", "4i", 0.3348, 0, 0.1076]], "relaxed_in": "r²SCAN", "starting_structure": "a calculated one from the Alexandria database"}, "ground_state": {"method": "r²SCAN", "program": "our DFT code", "energy_above_hull_meV_per_atom": 59, "magnetic_order": "none"}, "notes_on_the_results": {"notes": ["Within 1.5 eV of the Fermi level the density of states, per eV and atom and averaged over about 0.1 eV, is highest (1.42) at the lower end of that range. Within 1.5 eV of the Fermi level it is lowest (0.26) at the upper end of that range.", "The rest of the states lies in shells that aren't named, such as most elements' outer s, or in no orbital, as between the atoms. At the Fermi level it is so large that the named shells are a poor description. Most metals' empty p shells aren't projected on, so their neighbours' counts and shares take in part of that weight."]}, "run_times": {"this_property": ["Our DFT code, r²SCAN single point with density of states (9 atoms, 500 k-points, 2,592-point k-mesh for the density of states): 58 s on 16 vCPUs (Intel Xeon)."]}}